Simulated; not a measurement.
{"formula": "FeSi", "space_group": "P2_13", "property": "relaxed structure and ground state", "method": {"name": "revPBE+D3", "program": "dft", "in_general": "The crystal is relaxed with density functional theory in a plane-wave PAW code, using revPBE+D3, with spin. That is revPBE, a GGA functional, with the D3(BJ) correction for dispersion forces. DFT starts from a learned potential's guess (PET-MAD or PET-OMat) where that lies near the starting structure, and from the starting structure too where the guess goes far. A few collinear magnetic orders are tried wherever a moment survives, and the relaxation keeps the starting symmetry unless such an order lowers it. All this is at 0 K, for perfectly ordered crystals, without zero-point energy, spin–orbit coupling or a Hubbard U."}, "values": {"volume_Å3_per_atom": 10.48, "density_g_per_cm3": 6.65, "formation_energy_eV_per_atom": -0.727, "band_gap_eV": 0.16, "least_direct_gap_eV": 0.18, "magnetic_order": "none"}, "structure": {"cell": {"a": 4.377}, "sites": [["Fe", "4a", 0.1117, 0.1117, 0.1117], ["Si", "4a", 0.4082, 0.4082, 0.4082]], "relaxed_in": "revPBE+D3", "starting_structure": "a calculated one from the Materials Project", "before_relaxation": {"space_group": "P2_13", "cell": {"a": 4.402}, "sites": [["Fe", "4a", 0.1131, 0.1131, 0.1131], ["Si", "4a", 0.4087, 0.4087, 0.4087]]}}, "notes_on_the_results": {"notes": ["Relaxed FeSi: space group P2_13, 8 atoms in the primitive cell, 10.48 Å³ per atom, 6.65 g/cm³", "Neighbours: Fe has 7 Si (1 at 2.25, 3 at 2.28 and 3 at 2.45 Å) and 6 Fe at 2.69 Å. Si has 7 Fe (1 at 2.25, 3 at 2.28 and 3 at 2.45 Å). The shortest Si–Si distance is 2.71 Å.", "Formation energy: −0.727 eV per atom, from ferromagnetic bcc Fe (space group Im-3m) and Si (space group Fd-3m).", "Magnetism: no moments. No lower state came from starting with parallel or opposed spins.", "Band gap (revPBE+D3): 0.16 eV, indirect, from a point near k = (0.31, 0.1, 0.07) to a point near k = (0.36, 0.02, 0.19). At their nearest, the two edges' k-points lie 0.21 Å⁻¹ apart. The least direct gap is 0.18 eV, at a point near k = (0.38, 0.12, 0.07). Here k is in the reciprocal axes of the conventional cell."]}, "run_times": {"this_calculation": ["revPBE+D3 single point, 15 runs: from 1 s (8 atoms, 128 k-points, light settings) to 5.1 min (16 atoms, 6×6×6 k-mesh, spin-polarised, light settings) on 4 vCPUs (Intel Xeon), summing to 16 min.", "revPBE+D3 single point, 2 runs (16 atoms, 216 k-points, spin-polarised, light settings): 86 to 94 s each on 16 vCPUs (Intel Xeon).", "revPBE+D3 relaxation, 3 runs (8 atoms): from 15 s (250 k-points, 5 steps) to 1.7 min (432 k-points, spin-polarised, 8 steps) on 4 vCPUs (Intel Xeon), summing to 3.6 min.", "revPBE+D3 single point with band energies, 3 runs (8 atoms, 250 k-points): from 6 s (bands at 53 k-points) to 8 s (bands at 19 k-points) on 4 vCPUs (Intel Xeon), summing to 22 s.", "s-dftd3, D3 dispersion energies at several volumes (8 atoms): 1 s on 4 vCPUs (AMD EPYC).", "Together these used 2.1 vCPU-hours."]}}